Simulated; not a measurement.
{"step": "Rh(CH2CCH2)(CO)2* → Rh(CO)2* + CH2CCH2*", "face": "MnP-type RhSi(011)", "about": "Part of a network of reactions for the thermal atomic layer deposition of RhSi on itself. The slab was cut from the crystal at rev-vdW-DF2's lattice (a = 5.570, b = 3.107, c = 6.393 Å), and is 7.0 Å thick, with its lowest 50% of atoms held and Si outermost. In rev-vdW-DF2 it had the lowest surface energy of 38 endings of 9 low-index faces that aren't polar, each in its smallest cell, at chemical potentials midway between those of the film's equilibria with its two neighbouring solids. In rev-vdW-DF2's tests of this slab with Cl, CO and an adatom, a finer k-mesh than the energies' moved an energy of adsorption by up to 0.02 eV (1.2%), and more held layers by 0.05 eV (3.8%), where the percentages are of those energies' mean size. The film is taken to be this form of the crystal, though it may grow in another, or be amorphous.", "method": "Plane-wave PAW DFT in our DFT code. rev-vdW-DF2 made the structures and vibrations, from starts that learned potentials proposed, and r²SCAN+rVV10, optB88-vdW and RPBE are single points on those structures. optB88-vdW is close kin to rev-vdW-DF2, so their agreement shows little, and RPBE has no dispersion, so it binds large fragments too weakly. A star marks what is adsorbed. Each fragment is alone in its cell on a clean face, where a film that grows is crowded and rough. Energies are electronic, with no zero-point energy unless they say so. The slab is Rh48Si48, with its lowest 48 atoms held, in a cell of 1.58 nm² by 25 Å, with a dipole correction. Its k-mesh is 2×2 shifted for structures and 2×2 shifted for energies, which are extrapolated from a Gaussian smearing of 0.2 eV. Each energy had a search for lower electronic states. rev-vdW-DF2's also tested for a magnet, and the other methods have spin only where it found one. Wavenumbers are with the slab held still, so by the reduced mass the stretch of a bond to one of its atoms is too low, by up to about half where that atom is much the lighter. Reactants and products are each at their lowest found, and apart, from runs that aren't among those timed here. Atoms count as bonded within 1.22 times the sum of their covalent radii plus 0.1 Å, and hollows of different stacking aren't told apart.", "search": "The learned potential PET-MAD began 32 scans, and refined the lowest, which it also tried at 24 other places. Another learned potential climbed from 32 copies of the lowest tops. DFT tried 3 of the lowest paths, and a lower one may exist. Moves between sites and conformers are taken to be faster than the step. One calculator jumped between all these structures, which is the likely cause of any warning on its trajectory's energy.", "known_errors": ["Against 15 barriers of small molecules on Ru, Rh, Ir and NiAl, derived from measurements (three are those of functionals that match molecular beams, one of them RPBE), the mean absolute error was 0.41 eV (46% of the mean size) in rev-vdW-DF2, 0.50 (55%) in r²SCAN+rVV10, 0.35 (39%) in optB88-vdW and 0.16 (18%) in RPBE. On average rev-vdW-DF2 put the 7 from the gas 0.56 eV (77%) too low, the 5 splittings on the surface 0.29 eV (31%) too low and the 3 recombinations 0.28 eV (22%) too high. In rev-vdW-DF2, 29 differences between them of over 0.2 eV (0.87 on average) were 58% off, and 86% had the right sign. So rev-vdW-DF2 missed our pass mark (0.2 eV and 25%, with differences under 50% off and 85% right in sign). RPBE met it. Trends between faces are barely tested. No measured case had a halogen, a precursor or a large ligand, or was on Mo or a silicide.", "In all 26 whole reactions that were checked against tabulated enthalpies (of metal halides, carbonyls and RuO₄), all four methods put the way from the gaseous precursor to the film too far uphill, by a mean 1.6 to 1.9 eV a molecule (47% to 57% of the mean size). Their spread doesn't show this error, and how it's shared among the steps is unknown.", "A random 162 steps were searched again on PET-MAD alone, about three times as hard and from another seed. In rev-vdW-DF2 its top was over 0.1 eV lower (about 14% of a typical barrier) in 24, and that much higher in 11. Only 10 of the lower ones were converged saddles that lead to the products, and those were at most 0.5 eV lower.", "As a test of the program alone, VASP made r²SCAN+rVV10 single points on the same structures for 1099 steps of smaller fragments without spin. Its barriers differed from our DFT code's by a mean 0.004 eV (0.6% of their mean size), and by at most 0.03."], "outcome": "The top is a saddle that was converged on DFT's forces, with a negative curvature along its mode. DFT relaxations from its two sides gave the structures before and after it. Those could stop at 0.05 eV/Å, so either may be a shelf and no true minimum.", "top_above_the_reactants_eV": {"rev-vdW-DF2": 0.98, "r²SCAN+rVV10": 1.04, "optB88-vdW": 0.96, "RPBE": 0.83, "range": "0.21 eV, 22% of their mean size (0.08 eV without RPBE)"}, "reaction_energy_eV": {"rev-vdW-DF2": 0.08, "r²SCAN+rVV10": 0.12, "optB88-vdW": -0.02, "RPBE": -0.06, "range": "0.18 eV, of values near zero (0.14 eV without RPBE)", "signs": "differ, but only by RPBE's"}, "rates": {"about": "By transition-state theory, at kT/h over the highest in free energy of the top and the two sides, with no tunnelling, diffusion or count of equivalent paths. Where two fragments meet, a constant is per site, and is to be multiplied by both coverages. The adsorbate's atoms vibrate harmonically on a rigid slab, with imaginary modes and those under 50 cm⁻¹ raised to that, which understates the entropy of what is loosely bound.", "°C": [200, 300, 400], "forward": {"rev-vdW-DF2_zero_point_change_to_the_top_eV": -0.06, "rev-vdW-DF2_prefactor_over_the_top_at_300_°C_per_s": "2.8e+13", "log10_rate_constant_per_s": {"rev-vdW-DF2": [3.6, 5.4, 6.6], "r²SCAN+rVV10": [3.0, 4.8, 6.2], "optB88-vdW": [3.9, 5.6, 6.8], "RPBE": [5.2, 6.7, 7.7], "range": [2.2, 1.9, 1.5], "range_without_RPBE": [0.9, 0.8, 0.6]}}, "backward": {"rev-vdW-DF2_zero_point_change_to_the_top_eV": -0.06, "rev-vdW-DF2_prefactor_over_the_top_at_300_°C_per_s": "3.9e+12", "log10_rate_constant_per_s": {"rev-vdW-DF2": [3.7, 5.2, 6.4], "r²SCAN+rVV10": [3.4, 5.0, 6.1], "optB88-vdW": [2.9, 4.6, 5.8], "RPBE": [3.7, 5.3, 6.4], "range": [0.8, 0.7, 0.6], "range_without_RPBE": [0.8, 0.6, 0.6]}}}, "in_rev-vdW-DF2": {"apart": {"Rh(CH2CCH2)(CO)2*": "Rh to 4 Rh and 2 Si; C to 1 Si (×2); C to 1 Rh (×2)", "Rh(CO)2*": "Rh to 4 Rh and 2 Si", "CH2CCH2*": "C to 1 Rh; C to 1 Rh and 1 Si; C to 1 Si"}, "along_the_path": {"before": {"eV_against_the_top_on_the_structures_mesh": -0.96, "parting_Rh1–C5_Å": 2.19, "bonded": "Rh to 4 Rh and 2 Si; C to 1 Si (×2); C to 1 Rh (×2)"}, "top": {"eV_against_the_top_on_the_structures_mesh": 0.0, "parting_Rh1–C5_Å": 4.07, "bonded": "Rh to 4 Rh and 2 Si; C to 1 Si (×2); C to 1 Rh and 2 Si; C to 1 Rh"}, "after": {"eV_against_the_top_on_the_structures_mesh": -0.52, "parting_Rh1–C5_Å": 4.7, "bonded": "Rh to 4 Rh and 2 Si; C to 1 Si (×2); C to 1 Rh and 1 Si; C to 1 Rh"}}, "at_the_top": {"bonds_to_the_slab_Å": {"Rh1–Si(s)": [2.3, 2.5], "Rh1–Rh(s)": [2.73, 2.8, 2.91, 2.98], "C2–Si(s)": [1.88], "C5–Rh(s)": [2.06], "C5–Si(s)": [2.25, 2.3], "C6–Si(s)": [1.88], "C11–Rh(s)": [2.23]}, "own_bonds_Å": {"C2–C5": 1.51, "C5–C6": 1.49, "Rh1–C9": 1.88, "C9–O10": 1.16, "Rh1–C11": 1.96, "C11–O12": 1.17}, "bader_charge_e": -1.96, "bader_charges_e": {"Rh1": -0.12, "C2": -0.63, "C5": -0.29, "C6": -0.63, "C9": 0.93, "O10": -1.12, "C11": 0.83, "O12": -1.11}, "work_function_eV": {"clean": 4.84, "with_it": 4.98}, "d_band_centre_of_the_bonded_atoms_when_clean_eV": -2.07, "largest_move_of_a_slab_atom_Å": 0.31, "wavenumbers_cm-1": "144i 43 50 54 108 135 143 152 173 231 235 304 385 412 443 444 465 480 561 596 672 690 885 917 1001 1013 1080 1106 1354 1362 1840 1978 2906 2932 2971 2992", "structure_Å": "Rh1 0.00 0.00 1.03; C2 0.93 -4.17 1.97; H3 0.33 -3.49 2.59; H4 1.28 -5.02 2.59; C5 2.09 -3.49 1.28; C6 3.03 -2.55 1.96; H7 3.96 -3.04 2.27; H8 2.59 -1.96 2.78; C9 -0.73 -0.70 2.61; O10 -1.20 -1.18 3.55; C11 1.62 0.94 1.62; O12 2.20 1.50 2.46; Si(s) 0.06 -0.08 -1.47; Rh(s) 0.20 2.34 -0.80; Rh(s) 0.82 -2.27 -0.60; Rh(s) -1.91 -1.26 -0.58; Rh(s) 2.27 0.35 -0.44; Si(s) -1.79 1.18 0.20; Si(s) 0.36 -4.60 0.24; Rh(s) 2.69 -4.24 -0.53; Si(s) 3.11 -1.76 0.25"}}, "run_times": ["a search for a fragment's poses with the learned potential PET-MAD (108 atoms): 1,095 s on 16 vCPUs (Intel Xeon).", "a search for a step's saddles with the learned potential PET-MAD (108 atoms): 908 s on 16 vCPUs (AMD EPYC).", "rev-vdW-DF2 search for a saddle and its ends in our DFT code, with the learned potential PET-MAD choosing the steps, 2 runs (108 atoms): 311 to 1,912 s each on 16 vCPUs (AMD EPYC, Intel Xeon).", "rev-vdW-DF2 relaxation of a slab in our DFT code (96 atoms): 34 s on 16 vCPUs (AMD EPYC).", "rev-vdW-DF2 single point on a slab in our DFT code, with a search for lower electronic states, 3 runs (96 to 108 atoms): 30 to 589 s each on 16 vCPUs (AMD EPYC, Intel Xeon).", "r²SCAN+rVV10 single point on a slab in our DFT code, with a search for lower electronic states, 2 runs (96 to 108 atoms): 138 to 236 s each on 16 vCPUs (AMD EPYC, Intel Xeon).", "optB88-vdW single point on a slab in our DFT code, with a search for lower electronic states, 2 runs (96 to 108 atoms): 26 to 52 s each on 16 vCPUs (AMD EPYC).", "RPBE single point on a slab in our DFT code, with a search for lower electronic states, 2 runs (96 to 108 atoms): 19 to 65 s each on 16 vCPUs (AMD EPYC, Intel Xeon).", "searches for saddles and their ends with a learned potential, and not DFT (108 atoms): 36 s on one shared H100.", "rev-vdW-DF2 force constants of an adsorbate by finite differences in our DFT code, 2 runs (108 atoms): 992 to 1,081 s each on 16 vCPUs (Intel Xeon)."]}